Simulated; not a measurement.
{"formula": "Y2Zn15Ga2", "space_group": "R-3m", "property": "plasma frequency and Fermi velocity", "method": {"name": "r²SCAN", "program": "The DFT code and BoltzTraP2 26.3.1", "known_error": "In our tests on 28 metals, its plasma frequencies missed the measured ones by 13% in the median and were mostly too high, most of all in the magnets Fe and FeSn, at 1.7 and 2.6 times the measured."}, "notes": ["BoltzTraP2 interpolated the bands from 552 irreducible k-points. The sums over the Fermi surface are at 300 K, without spin–orbit coupling. The plasma frequency is Drude's, unscreened. All electrons are taken to have one mean free path λ, which isn't calculated. Correlations that make electrons heavier are left out."], "structure": {"cell": {"a": 8.954, "c": 12.857}, "sites": [["Y", "6c", 0, 0, 0.3343], ["Zn", "9d", 0.5, 0, 0.5], ["Zn", "18f", 0.3066, 0, 0], ["Zn", "18h", 0.1611, 0.8389, 0.4895], ["Ga", "6c", 0, 0, 0.0986]], "relaxed_in": "r²SCAN", "starting_structure": "a calculated one from the Alexandria database"}, "values": {"plasma_frequency_eV": 4.48, "rms_fermi_velocity_1e5_m_per_s": 7.68, "resistivity_times_mean_free_path_1e-16_ohm_m2": 19.9, "lowest_plasma_frequency_eV": 4.22, "highest_plasma_frequency_eV": 4.97, "resistivity_times_mean_free_path_along_best_axis_1e-16_ohm_m2": 17.2, "resistivity_times_mean_free_path_along_worst_axis_1e-16_ohm_m2": 21.6}, "ground_state": {"method": "r²SCAN", "program": "dft", "energy_above_hull_meV_per_atom": 11, "magnetic_order": "none"}, "notes_on_the_results": {"notes": ["The plasma frequency is 4.22 eV in the ab plane and 4.97 along c, with a root mean square of 4.48. On their own k-mesh, these sums have 0.20 states per eV and atom at the Fermi level.", "The resistivity times λ is 21.6 × 10⁻¹⁶ Ω m² in the ab plane and 17.2 along c, with a harmonic mean of 19.9."]}, "run_times": {"this_property": ["r²SCAN single point with band energies, 7 runs (19 atoms, 175 k-points): from 16 s (bands at 44 k-points) to 1.7 min (bands at 266 k-points) on 16 vCPUs, summing to 6.4 min.", "BoltzTraP2, band interpolation and Boltzmann transport, 4 runs (19 atoms): from 5 s (4 bands, 44 irreducible k-points) to 9 s (6 bands, 266 irreducible k-points) on 4 vCPUs (AMD EPYC), summing to 29 s.", "Together these used 1.7 vCPU-hours."]}}